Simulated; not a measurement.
{"formula": "AuBi2", "space_group": "Fm-3m", "property": "optical response and colour of a metal", "method": {"name": "r²SCAN+rVV10", "program": "dft", "known_error": "In our tests on 21 metals, its reflectance near 633 nm missed the measured one by 4 percentage points in the median, but by 19 to 28 in copper, TiN and AuAl₂, and in an earlier test by 38 in VN."}, "notes": ["The spectrum is that of independent particles, without local fields or spin–orbit coupling. The free electrons' damping isn't calculated, but taken as 0.1 eV. The transitions between bands are smeared by 0.1 eV, and their lifetimes, which would smooth peaks and dips, are left out.", "A reflectance is a flat surface's at normal incidence, and the colour is that of its mirror reflection in daylight. They and ε are means over polarisations. The film is free-standing and has that mean ε, and the sunlight is AM1.5G. The sphere is far smaller than the wavelength, and a value for a range is a mean over photon energy.", "r²SCAN+rVV10 puts the filled d bands of Au too high, so any transitions from them begin too low, in a true metal by some tenths of an eV.", "The lowest plasmon is taken as the first energy at which ε₁ rises through zero with an ε₂ under 2, or under 5 if that zero is sharp. The strongest peak of energy loss can lie far higher. Over 8 eV ε₁ often grazes zero, so the plasmon can be many eV wide, and another zero could have counted. Its energy hasn't been tested against measurement."], "structure": {"cell": {"a": 6.987}, "sites": [["Au", "4a", 0, 0, 0], ["Bi", "8c", 0.25, 0.25, 0.25]], "relaxed_in": "r²SCAN+rVV10", "starting_structure": "a calculated one from the Alexandria database"}, "values": {"unscreened_plasma_energy_of_free_electrons_eV": 6.79, "lowest_plasmon_eV": 11.65, "interband_onset_eV": null, "reflectance_percent": {"450 nm": 70, "550 nm": 73, "633 nm": 67, "650 nm": 65}, "permittivity_at_633_nm": {"ε1": -3.1, "ε2": 45}, "interband_ε2": {"0.5 eV": 17, "0.75 eV": 28, "1 eV": 23, "1.25 eV": 14, "1.5 eV": 18, "2 eV": 44, "3 eV": 9.0, "5 eV": 6.1}, "plasmonic_quality_−ε1/ε2_at_633_nm": 0.07, "colour_CIELAB": {"L*": 88, "a*": -4, "b*": 2, "C*": 5}, "sunlight_absorbed_by_an_opaque_piece_percent": 32, "daylight_through_a_10_nm_film_percent": 12, "absorption_of_a_small_sphere_in_water_um2_per_um3": {"400 to 700 nm": 13, "700 to 1350 nm": 5.3}, "mean_interband_ε2_from_800_to_2500_nm": 20}, "ground_state": {"method": "r²SCAN+rVV10", "program": "dft", "energy_above_hull_meV_per_atom": 34, "magnetic_order": "none"}, "notes_on_the_results": {"notes": ["The mean ε₁ first rises through zero at 1.39 eV, but with an ε₂ of 16 that is too damped to count as a plasmon. The lowest zero that is sharp, or has little loss, is the plasmon at 11.65 eV.", "Up to 8 eV, the mean ε₂ of the transitions between bands has local peaks of 30 at 0.8 eV, 44 at 2.0 eV and 14 at 4.0 eV. It is already over 1 at 0.3 eV, the lowest energy that is looked at, so no onset is given. A clear window, in which it stays under 1 just above the plasmon, is looked for only where the plasmon lies under 5 eV.", "Between 0.5 and 5 eV, a small sphere of it in water absorbs with its most prominent peak at 3.40 eV, where its cross-section for each volume is 44 μm² per μm³ and ε is −3.1 + 8.3i. By 5 eV that cross-section has risen further, to 75. The sphere's plasmon needs ε₁ near −3.5 and a small ε₂.", "The remaining notes are on the crystal's structure and ground state.", "Another structure of this formula, one built by analogy with a form of AuSb₂, in space group Pa-3, lies 34 meV per atom below the crystal."]}, "run_times": {"this_property": ["r²SCAN+rVV10 single point with independent-particle optics (3 atoms, 9×9×9 k-mesh, 24 empty bands): 59 s on 4 vCPUs (AMD EPYC)."]}}